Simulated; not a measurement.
{"formula": "NbSbO4", "space_group": "Pnna", "property": "electric field gradients and quadrupole couplings", "method": {"name": "r²SCAN", "program": "dft", "known_error": "In our tests on 74 crystals, 83 quadrupole couplings of various elements lay typically 10% from the measured ones, and within 25% four times in five, though small ones can be far off."}, "notes": ["The gradients are for atoms at rest. Vzz is the tensor's principal value of largest size. A coupling is the size of eQVzz/h, for the isotope's tabulated quadrupole moment Q (Stone, IAEA, INDC(NDS)-0833, 2021). A site's number counts its element's sites in the structure's order.", "Spin–orbit coupling is left out, which can move the gradients at and beside Sb. In our tests it moved some heavy elements' by next to nothing, and Bi's in Bi₂Se₃ by over half.", "The remaining notes are on the crystal's structure and ground state.", "The gap in r²SCAN is typically 20 to 30% too narrow, by our tests."], "caution": "Some of these results are doubtful; see the notes after them.", "values": {"sites": {"Nb": {"Vzz_1e21_V_per_m2": 9.29, "asymmetry": 0.64, "isotope": "93Nb", "quadrupole_coupling_size_MHz": 71.9, "highest_NQR_line_MHz": 11.6}, "Sb": {"Vzz_1e21_V_per_m2": -33.8, "asymmetry": 0.39, "Vzz_axis": "along c", "isotope": "121Sb", "quadrupole_coupling_size_MHz": 444, "highest_NQR_line_MHz": 129}, "O1": {"Vzz_1e21_V_per_m2": -6.78, "asymmetry": 0.94, "isotope": "17O", "quadrupole_coupling_size_MHz": 4.2, "highest_NQR_line_MHz": 1.12}, "O2": {"Vzz_1e21_V_per_m2": 1.96, "asymmetry": 0.86, "isotope": "17O", "quadrupole_coupling_size_MHz": 1.22, "highest_NQR_line_MHz": 0.329}}}, "structure": {"cell": {"a": 5.585, "b": 11.889, "c": 4.994}, "sites": [["Nb", "4d", 0.1358, 0.25, 0.25], ["Sb", "4c", 0.25, 0, 0.6929], ["O", "8e", 0.0792, 0.0949, 0.4175], ["O", "8e", 0.1537, 0.6991, 0.5078]], "relaxed_in": "r²SCAN", "starting_structure": "a calculated one from the Materials Project"}, "ground_state": {"method": "r²SCAN", "program": "dft", "energy_above_hull_meV_per_atom": 0, "magnetic_order": "none"}, "notes_on_the_results": {"notes": ["By Löwdin's projections, Sb's p orbital along the axis of Vzz holds 0.79 electrons, and the two across it 0.50 each on average. These counts move charge from anions to cations, so they compare only between sites with like neighbours, and to about 0.03 electron. In our tests such counts followed large changes of a gradient, but not always those of about 10%.", "Where the asymmetry is near 1, Vzz's sign and axis say little."]}, "run_times": {"this_property": ["r²SCAN single point with electric field gradients (24 atoms, 120 k-points): 7 s on 16 vCPUs (AMD EPYC).", "r²SCAN single point (24 atoms, 120 k-points): 12 s on 16 vCPUs (AMD EPYC).", "Together these used 5.1 vCPU-minutes."]}}